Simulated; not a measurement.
{"formula": "Sc6InS4", "space_group": "Cmcm", "property": "band gap", "method": {"name": "HSE06, without phonons or spin–orbit coupling", "program": "dft", "known_error": "In our tests HSE06 closed several narrow gaps, of up to 0.3 eV, and an optical one of 0.75 eV. A zero can also be false where the real crystal has a lower symmetry."}, "notes": ["The calculation keeps the crystal's symmetry, so it could miss a gap that needs orbitals or charges to order, or atoms to pair."], "structure": {"cell": {"a": 3.685, "b": 12.318, "c": 18.866}, "sites": [["Sc", "4a", 0, 0, 0], ["Sc", "4c", 0, 0.1438, 0.25], ["Sc", "8f", 0, 0.2731, 0.5849], ["Sc", "8f", 0, 0.4599, 0.1586], ["In", "4c", 0, 0.8305, 0.25], ["S", "8f", 0, 0.0915, 0.1214], ["S", "8f", 0, 0.3617, 0.0403]], "relaxed_in": "r²SCAN", "starting_structure": "a guess, made by putting other elements into another crystal's structure, and relaxing or resizing it with learned potentials"}, "values": {"band_gap_eV": 0.0, "band_gap_with_spin_orbit_eV": null}, "ground_state": {"method": "r²SCAN", "program": "dft", "energy_above_hull_meV_per_atom": 0, "band_gap_eV": 0.0, "magnetic_order": "none"}, "notes_on_the_results": {"notes": ["HSE06 with spin–orbit coupling wasn't run, since so plain a metal would have no gap with it either."]}, "run_times": {"this_property": ["HSE06 single point with band energies (22 atoms, 54 k-points, bands at 12 k-points): 6.6 min on 32 vCPUs (AMD EPYC)."]}}